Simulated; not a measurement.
{"formula": "TlCaO2Br", "space_group": "P2_1/m", "property": "Bader charges", "method": {"name": "r²SCAN, with Bader's analysis of the density", "program": "our DFT code", "known_error": "In our tests on over 100 crystals, our DFT code's and VASP's mean charges of an element differed by 0.01 e in the median, and by about 0.3 e at most, in perchlorates, where our DFT code's match a calculation with all the electrons."}, "notes": ["Sites are numbered by element in the order of the structure's list, and are given only where an element's atoms differ by 0.05 e or more.", "A Bader charge is not an oxidation state: in a salt it's usually smaller, and in an alloy it also counts how the atoms share the space.", "Our own script averages the atoms' charges, and gives any maximum of the density on a bond between two like atoms of a non-metal or metalloid to those atoms.", "The values leave out spin–orbit coupling.", "The remaining notes are on the crystal's structure and ground state.", "The gap in r²SCAN is typically 20 to 30% too narrow, by our tests."], "values": {"mean_charges_e": {"Tl": 1.47, "Ca": 1.61, "Br": -0.7, "O": -1.19}, "charges_of_unlike_sites_e": {"O1": -1.14, "O2": -1.24}, "mean_basin_volumes_Å3": {"Tl": 20.4, "Ca": 13.2, "Br": 41.7, "O": 16.4}}, "structure": {"cell": {"a": 6.595, "b": 4.226, "c": 8.05, "beta": 91.43}, "sites": [["Tl", "2e", 0.0711, 0.25, 0.1465], ["Ca", "2e", 0.1901, 0.25, 0.6038], ["Br", "2e", 0.4692, 0.25, 0.2883], ["O", "2e", 0.0804, 0.25, 0.8866], ["O", "2e", 0.9616, 0.25, 0.3842]], "relaxed_in": "r²SCAN", "starting_structure": "a calculated one from the Alexandria database"}, "ground_state": {"method": "r²SCAN", "program": "our DFT code", "energy_above_hull_meV_per_atom": 24, "magnetic_order": "none"}, "notes_on_the_results": {"notes": ["The basins leave out 4% of the cell, where the density is under 0.001 electrons per bohr³."]}, "run_times": {"this_property": ["Our DFT code, r²SCAN single point with Bader charges (10 atoms, 180 k-points): 32 s on 4 vCPUs (AMD EPYC)."]}}